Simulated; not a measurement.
{"series": "The ions of TiCpₙCl, in the gas", "what_changes": "the number of Cp ligands, n", "about": "These values are gathered from the members' own records, and the series may have further members that aren't given here. A pair of members is compared in the methods that have both. The methods disagree on it if two put it in opposite orders, each by more than any stated margin, and it's otherwise too close to tell if one is within that margin. Signs are counted likewise. A percentage is null where the mean size is within the margin. Agreement between methods doesn't show that they're right.", "quantities": [{"quantity": "the vertical ionisation energy, in eV", "methods_and_checks": ["Single points in PySCF, in a triple-zeta basis with diffuse functions (quadruple zeta for CCSD(T)), on ωB97X-D3(BJ) structures, with a shared spin–orbit shift and, unless the value is vertical, zero-point energy. A member may never have been made. The check that follows covers only the members that are marked as within it. On 24 measured vertical ionisation energies of transition metals' compounds (d⁰ and d¹⁰ halides and oxides, metallocenes and two carbonyls), ωB97M-V is off by a mean of 0.22 eV (2.3%), which passes the limit of 5% that was set beforehand, as do its trends."], "members": [{"member": "TiCl", "note": "It's within the check.", "ωB97M-V": 6.96, "PBE0-D3(BJ)": 7.12, "r²SCAN-D4": 7.24, "B2GP-PLYP-D3(BJ)": 7.0, "CCSD(T)": 7.05}, {"member": "TiCpCl", "ωB97M-V": 6.89, "PBE0-D3(BJ)": 6.84, "r²SCAN-D4": 6.81, "B2GP-PLYP-D3(BJ)": 6.8, "CCSD(T)": 6.89}, {"member": "TiCp2Cl", "ωB97M-V": 6.93, "PBE0-D3(BJ)": 6.79, "r²SCAN-D4": 6.64, "B2GP-PLYP-D3(BJ)": 6.4}], "agreement": {"margin": 0.05, "all methods": {"on_each_member's_sign": {"agree": 3, "disagree": 0}, "on_each_pair's_order": {"agree": 1, "disagree": 0, "too_close_to_tell": 2}}, "PBE0-D3(BJ) against ωB97M-V": {"on_each_member's_sign": {"agree": 3, "disagree": 0}, "on_each_pair's_order": {"agree": 1, "disagree": 0, "too_close_to_tell": 2}, "mean_difference": -0.01, "mean_absolute_difference_as_percent_of_the_mean_size": 1.7, "mean_absolute_difference_in_changes_between_members_as_percent_of_their_mean_size": null}, "r²SCAN-D4 against ωB97M-V": {"on_each_member's_sign": {"agree": 3, "disagree": 0}, "on_each_pair's_order": {"agree": 1, "disagree": 0, "too_close_to_tell": 2}, "mean_difference": -0.03, "mean_absolute_difference_as_percent_of_the_mean_size": 3.1, "mean_absolute_difference_in_changes_between_members_as_percent_of_their_mean_size": null}, "B2GP-PLYP-D3(BJ) against ωB97M-V": {"on_each_member's_sign": {"agree": 3, "disagree": 0}, "on_each_pair's_order": {"agree": 1, "disagree": 0, "too_close_to_tell": 2}, "mean_difference": -0.193, "mean_absolute_difference_as_percent_of_the_mean_size": 3.2, "mean_absolute_difference_in_changes_between_members_as_percent_of_their_mean_size": null}, "CCSD(T) against ωB97M-V": {"on_each_member's_sign": {"agree": 2, "disagree": 0}, "on_each_pair's_order": {"agree": 1, "disagree": 0}, "mean_difference": 0.045, "mean_absolute_difference_as_percent_of_the_mean_size": 0.6, "mean_absolute_difference_in_changes_between_members_as_percent_of_their_mean_size": 128.6}}}, {"quantity": "the adiabatic ionisation energy, in eV", "methods_and_checks": ["Single points in PySCF, in a triple-zeta basis with diffuse functions (quadruple zeta for CCSD(T)), on ωB97X-D3(BJ) structures, with a shared spin–orbit shift and, unless the value is vertical, zero-point energy. A member may never have been made. Each ion has the lowest form that any start reached. Other isomers weren't searched for, and may lie lower. The check that follows covers only the members that are marked as within it. On 23 measured adiabatic ionisation energies of transition metals' compounds (small oxides, carbonyls, Cp compounds and three monofluorides), ωB97M-V is off by a mean of 0.22 eV (2.9%), which passes the limit of 5% that was set beforehand, as do its trends."], "members": [{"member": "TiCl", "ωB97M-V": 6.91, "PBE0-D3(BJ)": 7.06, "r²SCAN-D4": 7.18, "B2GP-PLYP-D3(BJ)": 6.96, "CCSD(T)": 7.0}, {"member": "TiCpCl", "ωB97M-V": 6.8, "PBE0-D3(BJ)": 6.74, "r²SCAN-D4": 6.73, "B2GP-PLYP-D3(BJ)": 6.72, "CCSD(T)": 6.77}, {"member": "TiCp2Cl", "ωB97M-V": 6.9, "PBE0-D3(BJ)": 6.76, "r²SCAN-D4": 6.65, "B2GP-PLYP-D3(BJ)": 6.41}], "agreement": {"margin": 0.05, "all methods": {"on_each_member's_sign": {"agree": 3, "disagree": 0}, "on_each_pair's_order": {"agree": 1, "disagree": 1, "too_close_to_tell": 1}}, "PBE0-D3(BJ) against ωB97M-V": {"on_each_member's_sign": {"agree": 3, "disagree": 0}, "on_each_pair's_order": {"agree": 1, "disagree": 0, "too_close_to_tell": 2}, "mean_difference": -0.0167, "mean_absolute_difference_as_percent_of_the_mean_size": 1.7, "mean_absolute_difference_in_changes_between_members_as_percent_of_their_mean_size": 263.6}, "r²SCAN-D4 against ωB97M-V": {"on_each_member's_sign": {"agree": 3, "disagree": 0}, "on_each_pair's_order": {"agree": 1, "disagree": 1, "too_close_to_tell": 1}, "mean_difference": -0.0167, "mean_absolute_difference_as_percent_of_the_mean_size": 2.9, "mean_absolute_difference_in_changes_between_members_as_percent_of_their_mean_size": 472.7}, "B2GP-PLYP-D3(BJ) against ωB97M-V": {"on_each_member's_sign": {"agree": 3, "disagree": 0}, "on_each_pair's_order": {"agree": 1, "disagree": 1, "too_close_to_tell": 1}, "mean_difference": -0.173, "mean_absolute_difference_as_percent_of_the_mean_size": 3.0, "mean_absolute_difference_in_changes_between_members_as_percent_of_their_mean_size": 490.9}, "CCSD(T) against ωB97M-V": {"on_each_member's_sign": {"agree": 2, "disagree": 0}, "on_each_pair's_order": {"agree": 1, "disagree": 0}, "mean_difference": 0.03, "mean_absolute_difference_as_percent_of_the_mean_size": 0.9, "mean_absolute_difference_in_changes_between_members_as_percent_of_their_mean_size": 109.1}}}, {"quantity": "the adiabatic electron affinity, in eV", "methods_and_checks": ["Single points in PySCF, in a triple-zeta basis with diffuse functions (quadruple zeta for CCSD(T)), on ωB97X-D3(BJ) structures, with a shared spin–orbit shift and, unless the value is vertical, zero-point energy. A member may never have been made. Each ion has the lowest form that any start reached. Other isomers weren't searched for, and may lie lower. The check that follows covers only the members that are marked as within it. On 36 measured adiabatic electron affinities of transition metals' compounds (mostly oxides and carbonyls, with only two halides), ωB97M-V is off by a mean of 0.20 eV (9.8%), which passes the limit of 12% that was set beforehand, as do its trends."], "members": [{"member": "TiCl", "ωB97M-V": 1.16, "PBE0-D3(BJ)": 0.98, "r²SCAN-D4": 0.88, "B2GP-PLYP-D3(BJ)": 1.13, "CCSD(T)": 1.29}, {"member": "TiCpCl", "note": "The doublet of TiCpCl⁻ lies too close to its quartet to be sure of its spin.", "ωB97M-V": 0.47, "PBE0-D3(BJ)": 0.63, "r²SCAN-D4": 0.73, "B2GP-PLYP-D3(BJ)": 0.53, "CCSD(T)": 0.55}, {"member": "TiCp2Cl", "ωB97M-V": 0.85, "PBE0-D3(BJ)": 0.77, "r²SCAN-D4": 0.76, "B2GP-PLYP-D3(BJ)": 0.6}], "agreement": {"margin": 0.05, "all methods": {"on_each_member's_sign": {"agree": 3, "disagree": 0}, "on_each_pair's_order": {"agree": 2, "disagree": 0, "too_close_to_tell": 1}}, "PBE0-D3(BJ) against ωB97M-V": {"on_each_member's_sign": {"agree": 3, "disagree": 0}, "on_each_pair's_order": {"agree": 3, "disagree": 0}, "mean_difference": -0.0333, "mean_absolute_difference_as_percent_of_the_mean_size": 16.9, "mean_absolute_difference_in_changes_between_members_as_percent_of_their_mean_size": 49.3}, "r²SCAN-D4 against ωB97M-V": {"on_each_member's_sign": {"agree": 3, "disagree": 0}, "on_each_pair's_order": {"agree": 2, "disagree": 0, "too_close_to_tell": 1}, "mean_difference": -0.0367, "mean_absolute_difference_as_percent_of_the_mean_size": 25.4, "mean_absolute_difference_in_changes_between_members_as_percent_of_their_mean_size": 78.3}, "B2GP-PLYP-D3(BJ) against ωB97M-V": {"on_each_member's_sign": {"agree": 3, "disagree": 0}, "on_each_pair's_order": {"agree": 3, "disagree": 0}, "mean_difference": -0.0733, "mean_absolute_difference_as_percent_of_the_mean_size": 13.7, "mean_absolute_difference_in_changes_between_members_as_percent_of_their_mean_size": 44.9}, "CCSD(T) against ωB97M-V": {"on_each_member's_sign": {"agree": 2, "disagree": 0}, "on_each_pair's_order": {"agree": 1, "disagree": 0}, "mean_difference": 0.105, "mean_absolute_difference_as_percent_of_the_mean_size": 12.9, "mean_absolute_difference_in_changes_between_members_as_percent_of_their_mean_size": 7.2}}}, {"quantity": "the peak of the total cross section for ionisation by electrons, in Å²", "methods_and_checks": ["The binary-encounter-Bethe (BEB) model, on PySCF's Hartree–Fock orbitals with its threshold moved to DFT's ionisation energy, or on G₀W₀'s levels from ωB97X-D3(BJ). Both have core potentials beyond Ne. On 1 measured peak cross section of a transition metal's compound, BEB on Hartree–Fock's levels is off by 0.30 Å² (2.0%), but that is too few to judge."], "members": [{"member": "TiCl", "BEB on Hartree–Fock's levels": 7.6, "BEB on G₀W₀'s levels": 8.77}, {"member": "TiCpCl", "BEB on Hartree–Fock's levels": 17.3, "BEB on G₀W₀'s levels": 19.4}, {"member": "TiCp2Cl", "BEB on Hartree–Fock's levels": 27.8, "BEB on G₀W₀'s levels": 31.7}], "agreement": {"BEB on G₀W₀'s levels against BEB on Hartree–Fock's levels": {"on_each_member's_sign": {"agree": 3, "disagree": 0}, "on_each_pair's_order": {"agree": 3, "disagree": 0}, "mean_difference": 2.39, "mean_absolute_difference_as_percent_of_the_mean_size": 13.6, "mean_absolute_difference_in_changes_between_members_as_percent_of_their_mean_size": 13.5}}}, {"quantity": "the mean static electronic polarisability, in Å³", "methods_and_checks": ["ωB97M-V without its VV10 term, in PySCF, with all electrons in x2c-TZVPPall and diffuse functions. The polarisability is the electronic part alone, from the dipole in small static fields. The check that follows covers only the members that are marked as within it. On 16 measured polarisabilities (of hydrides, halides, three metallocenes and OsO4), ωB97M-V is off by a mean of 0.31 Å³ (3.6%), which passes the limit of 6% that was set beforehand, as do its trends."], "members": [{"member": "TiCl", "ωB97M-V": 15.5}, {"member": "TiCpCl", "ωB97M-V": 14.6}, {"member": "TiCp2Cl", "ωB97M-V": 21.8}]}]}